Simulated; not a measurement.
{"formula": "Ca2Ni2Al3", "space_group": "C2/m", "property": "orbital make-up of the electronic states", "method": {"name": "r²SCAN, with Löwdin's projections of the states", "program": "our DFT code", "known_error": "In our tests on 61 crystals, our DFT code and VASP agreed within 0.05 eV on a centre and 1 point on a share nine times in ten, but another choice of orbitals often changes a share by 10 to 60% of itself, and typically moves a centre by 0.1 eV, or by 0.3 for an early metal's d and 0.7 for a metal's p."}, "notes": ["Our DFT code projects the states on free atoms' orbitals, made orthogonal by Löwdin's method, and our own script averages over energy, so counts and shares are approximate.", "A shell's centre is the mean energy of the middle 80% of its filled states, over all its element's atoms, and its marks are the means around their 10% and 90% points. Its count includes its share of the bonds, so a formally empty shell has one too.", "Energies are from the Fermi level, and states are counted down to −12 eV, or −17 for Al 3p. A shell may have gaps between its marks, so its centre is a mean and needn't be a level. Weight in a distant band can pull a mark far out, and the centre too.", "Densities of states are of both spins, and are converged to about 5%, except beside narrow peaks and in dips. Those at the Fermi level are averaged over about 0.1 eV, so beside a steep edge they take in its tail.", "The rest of the states lies in shells that aren't named, such as most elements' outer s, or in no orbital, as between the atoms. Most metals' empty p shells aren't projected on, so their neighbours' counts and shares take in part of that weight.", "The empty d shell of Ca is projected on for the shares, and not for the counts.", "The d shell of Ca is wide enough to take in part of the neighbours' states, so its weight at the Fermi level can be too high."], "values": {"filled_shells": {"Ni 3d": {"electrons_per_atom": 9.0, "centre_eV": -1.95, "lower_mark_eV": -3.0, "upper_mark_eV": -1.1}, "Al 3p": {"electrons_per_atom": 2.7, "centre_eV": -2.78, "lower_mark_eV": -6.1, "upper_mark_eV": -0.5}}, "states_at_the_fermi_level_per_eV_per_atom": 0.39, "mean_states_per_eV_per_atom_in_ranges_from_the_fermi_level": {"−1.5 to 0 eV": 0.66, "−0.3 to 0 eV": 0.47, "0 to 0.3 eV": 0.33, "0 to 1.5 eV": 0.45}, "shares_at_the_fermi_level_percent": {"Al 3p": 37, "Ni 3d": 23, "Ca 3d": 23, "the rest": 17}, "states_at_the_fermi_level_per_eV_per_atom_of_its_element": {"Ca 3d": 0.31, "Ni 3d": 0.32, "Al 3p": 0.34}}, "structure": {"cell": {"a": 10.523, "b": 4.029, "c": 7.128, "beta": 119.88}, "sites": [["Ca", "4i", 0.3612, 0, 0.2305], ["Ni", "4i", 0.3801, 0, 0.7978], ["Al", "2a", 0, 0, 0], ["Al", "4i", 0.1546, 0, 0.4369]], "relaxed_in": "r²SCAN", "starting_structure": "a calculated one from the Alexandria database"}, "ground_state": {"method": "r²SCAN", "program": "our DFT code", "energy_above_hull_meV_per_atom": 21, "magnetic_order": "none"}, "notes_on_the_results": {"notes": ["Within 1.5 eV of the Fermi level the density of states, per eV and atom and averaged over about 0.1 eV, is highest (1.40) at the lower end of that range. Within 1.5 eV of the Fermi level it is lowest (0.32) at +0.15 eV."]}, "run_times": {"this_property": ["Our DFT code, r²SCAN single point with density of states, 2 runs (7 atoms, 10×10×10 k-mesh, 19×19×19 k-mesh for the density of states): 48 to 55 s each on 16 vCPUs (AMD EPYC).", "Of these, the runs added for the analysis of the shells (methods run: r²SCAN) used 13 vCPU-minutes.", "Of these, the runs added for the analysis of the Fermi level (methods run: r²SCAN) used 15 vCPU-minutes.", "A calculation may also rest on runs that weren't added for it."]}}